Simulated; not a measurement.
{"material": "Lu on 3C-SiC(001)", "family": "contacts to silicon carbide", "design": {"semiconductor": "3C-SiC", "face": "(001)", "contact": "Lu"}, "name": "Lu on 3C-SiC(001)", "semiconductor": "3C-SiC", "semiconductor_face": "(001)", "contact": "Lu", "contact_structure": "hcp", "contact_space_group": "P6_3/mmc", "spin": "none, so any magnetic order is left out", "terminating_element": null, "segregated_element": null, "method": "Periodic cells of alternating semiconductor and contact, each with two interfaces and its own orientation of the contact, which takes the strain. The learned potential PET-MAD chose each cell's endings and arrangement. Our DFT code then relaxed all but the semiconductor's middle in r²SCAN (PAW, 480 eV). That build's own runs of the bulk crystals set its energies and levels against tables of the crystals' lattices, energies of formation and HSE06 band edges. Those tables and the comparison with measurements were made beforehand, with older builds of our DFT code. A barrier joins r²SCAN's Fermi level to the bulk's HSE06 band edges through the electrostatic potential in that middle, with spin–orbit coupling in the valence edge. It and the interface energy are means of the cell's two interfaces. The interface energy is against the bulk semiconductor and the strained contact, whose strain energy is the learned potential's, at the chemical potentials given, which are in the middle of any range that is left free, and against the pure element for any added atoms. That with no reservoir has each cell at the potentials that favour it least, of those that the two crystals allow. A relaxation has settled once its forces are under 0.12 eV/Å and the next step promises under 0.03 eV, or once they are under 0.35 eV/Å and two steps have gained under 0.03 eV.", "check_against_measurements": {"summary": "This method failed its comparison with measurements on such contacts. Against 8 published barriers of cleanly laid or reacted contacts on bare 6H-SiC, it was 0.39 eV off (root mean square), and 0.18 eV too high on average. Seven more, on oxygen-covered 3C-SiC, were 0.71 eV too low. Over all 15, the difference between two contacts was 0.51 eV off, which is worse than the 0.41 eV of predicting none, and had the right sign in only 12 of 23 pairs that differ by 0.2 eV or more. Most compounds, and interface energies, are unchecked. The calculated gaps are 0.11 to 0.14 eV under the measured ones in Hara's thesis (Kyoto University). So these values are this method's, and aren't known to be a real contact's.", "properties": {}}, "notes": ["the 4f electrons of Lu are held in the core, as for a trivalent atom", "every interface is clean and at 0 K; the search lets the outer 3 to 4 Å of each crystal mix, which for a reactive metal can take up most or all of the contact, as that may be only 11 Å thick", "the search is short and can miss the lowest arrangement, and the barriers have no image lowering or band bending", "the k-mesh is shifted to leave out the zone's centre, so states at a band's very edge aren't sampled; a negative barrier means that the Fermi level lies in the band, and its size is rough", "VASP supplied the band edges' small steps from the k-mesh to the true extrema, and the spin–orbit shift"], "caution": "Some of these results are doubtful; see the notes after them.", "electron_barrier_eV": 0.37, "hole_barrier_eV": 1.85, "hse06_band_gap_eV": 2.22, "interface_energy_J_per_m2": 0.67, "interface_energy_with_no_reservoir_J_per_m2": 0.82, "values_are": "means over the cells", "cells_without_a_result": 0, "barrier_standard_error_eV": 0.14, "barrier_standard_error_is": "from the 0.27 eV by which such a contact's cells usually scatter", "chemical_potentials_against_the_elements_eV": {"Si": -0.36, "C": -0.36, "Lu": 0.0}, "cells": [{"contact_face": "(0001)", "contact_strains_percent": [1.1, 0.0], "area_angstrom2": 75.8, "formula": "C90Lu50Si88", "electron_barrier_eV": 0.23, "hole_barrier_eV": 1.99, "interface_energy_J_per_m2": 0.69, "rough_electron_barriers_at_the_semiconductors_upper_and_lower_faces_from_the_field_in_its_middle_eV": [0.14, 0.32], "k_mesh": [4, 2, 1], "largest_force_eV_per_angstrom": 0.132, "relaxation_settled": true, "thickest_mixed_layer_angstrom": 1.7, "contact_atoms": 50, "contact_atoms_over_3.6_angstrom_from_the_semiconductors": 31, "structure_from_the_learned_potential": {"lattice_angstrom": [[-6.157, 0.0, 0.0], [-3.079, -12.314, 0.0], [-0.523, -5.742, 43.056]], "species": ["Lu", "Lu", "Lu", "Lu", "Lu", "Lu", "Lu", "C", "Lu", "Lu", "Lu", "Lu", "Lu", "Lu", "Lu", "Si", "Si", "Si", "Si", "Si", "Si", "Si", "Si", "C", "C", "C", "C", "C", "C", "C", "C", "Si", "Si", "Si", "Si", "Si", "Si", "Si", "Si", "C", "C", "C", "C", "C", "C", "C", "C", "Si", "Si", "Si", "Si", "Si", "Si", "Si", "Si", "C", "C", "C", "C", "C", "C", "C", "C", "Si", "Si", "Si", "Si", "Si", "Si", "Si", "Si", "C", "C", "C", "C", "C", "C", "C", "C", "Si", "Si", "Si", "Si", "Si", "Si", "Si", "Si", "C", "C", "C", "C", "C", "C", "C", "C", "Si", "Si", "Si", "Si", "Si", "Si", "Si", "Si", "C", "C", "C", "C", "C", "C", "C", "C", "Si", "Si", "Si", "Si", "Si", "Si", "Si", "Si", "C", "C", "C", "C", "C", "C", "C", "C", "Si", "Si", "Si", "Si", "Si", "Si", "Si", "Si", "C", "C", "C", "C", "C", "C", "C", "C", "Si", "Si", "Si", "Si", "Si", "Si", "Si", "Si", "C", "C", "C", "C", "C", "C", "C", "C", "Si", "Si", "Si", "Si", "Si", "Si", "Si", "Si", "C", "C", "C", "C", "C", "C", "C", "C", "Si", "Si", "Si", "Si", "Si", "Si", "Si", "Si", "C", "C", "C", "C", "C", "C", "C", "C", "Lu", "Lu", "Lu", "Lu", "Lu", "Lu", "Lu", "Lu", "C", "Lu", "Lu", "Lu", "Lu", "Lu", "Lu", "Lu", "Lu", "Lu", "Lu", "Lu", "Lu", "Lu", "Lu", "Lu", "Lu", "Lu", "Lu", "Lu", "Lu", "Lu", "Lu", "Lu", "Lu", "Lu", "Lu", "Lu", "Lu"], "cartesian_positions_angstrom": [[-3.863, 0.008, -15.457], [-4.166, -3.67, -15.388], [-7.246, -8.619, -15.385], [-4.107, -7.178, -15.354], [-7.188, -5.11, -15.352], [-0.833, -1.666, -15.264], [-3.91, -10.63, -15.26], [-1.943, 0.006, -13.96], [-6.143, -10.528, -12.92], [-3.064, -1.765, -12.917], [-6.128, -6.853, -12.72], [-3.05, -5.442, -12.719], [-0.152, 0.007, -12.304], [-6.121, -3.381, -12.231], [-3.041, -8.92, -12.229], [-4.365, -1.554, -10.386], [-7.442, -10.751, -10.387], [-4.891, -10.735, -10.376], [-1.81, -1.571, -10.375], [-7.44, -7.605, -10.308], [-4.368, -4.699, -10.307], [-4.859, -7.613, -10.304], [-1.78, -4.691, -10.303], [-1.542, 0.005, -9.316], [-4.612, 0.006, -9.308], [-7.699, -9.208, -9.289], [-4.621, -3.096, -9.288], [-4.624, -9.206, -9.279], [-1.545, -3.098, -9.277], [-4.613, -6.153, -9.152], [-7.692, -6.151, -9.152], [-3.078, -12.31, -8.231], [-3.08, -9.228, -8.2], [-6.158, -3.077, -8.199], [-3.079, 0.004, -8.189], [-6.161, -9.211, -8.167], [-3.082, -3.094, -8.167], [-3.075, -6.182, -8.102], [-6.153, -6.123, -8.102], [-3.079, -10.777, -7.124], [-6.158, -1.529, -7.122], [-6.158, -10.77, -7.104], [-3.079, -1.537, -7.103], [-6.158, -7.693, -7.059], [-3.078, -7.726, -7.058], [-3.08, -4.613, -7.059], [-6.156, -4.58, -7.057], [-7.701, -10.776, -6.005], [-4.614, -10.776, -6.006], [-1.535, -1.534, -6.005], [-4.623, -1.533, -6.005], [-4.617, -7.706, -5.974], [-7.696, -7.706, -5.973], [-1.539, -4.604, -5.974], [-4.618, -4.604, -5.973], [-7.697, -9.245, -4.899], [-1.54, -6.155, -4.899], [-1.539, -3.065, -4.899], [-4.618, -9.245, -4.899], [-4.618, -6.156, -4.899], [-4.618, -3.065, -4.899], [-4.62, 0.002, -4.912], [-1.538, 0.002, -4.912], [-6.157, -12.314, -3.81], [-6.157, -9.236, -3.81], [-6.157, -6.157, -3.81], [-3.079, -12.314, -3.81], [-3.079, -9.236, -3.81], [-3.079, -6.157, -3.81], [-3.079, -3.079, -3.81], [-6.157, -3.079, -3.81], [-6.157, -10.775, -2.721], [-6.157, -7.696, -2.721], [-6.157, -4.618, -2.721], [-3.079, -10.775, -2.721], [-3.079, -7.696, -2.721], [-3.079, -4.618, -2.721], [-3.079, -1.539, -2.721], [-6.157, -1.539, -2.721], [-1.539, -1.539, -1.633], [-4.618, -10.775, -1.633], [-4.618, -7.696, -1.633], [-4.618, -1.539, -1.633], [-7.696, -10.775, -1.633], [-7.696, -7.696, -1.633], [-1.539, -4.618, -1.633], [-4.618, -4.618, -1.633], [-1.539, 0.0, -0.544], [-4.618, -9.236, -0.544], [-4.618, -6.157, -0.544], [-4.618, 0.0, -0.544], [-7.696, -9.236, -0.544], [-1.539, -6.157, -0.544], [-1.539, -3.079, -0.544], [-4.618, -3.079, -0.544], [-6.157, -3.079, 0.544], [-3.079, -12.314, 0.544], [-3.079, -9.236, 0.544], [-3.079, -3.079, 0.544], [-6.157, -12.314, 0.544], [-6.157, -9.236, 0.544], [-6.157, -6.157, 0.544], [-3.079, -6.157, 0.544], [-6.157, -1.539, 1.633], [-3.079, -10.775, 1.633], [-3.079, -7.696, 1.633], [-3.079, -1.539, 1.633], [-6.157, -10.775, 1.633], [-6.157, -7.696, 1.633], [-6.157, -4.618, 1.633], [-3.079, -4.618, 1.633], [-4.618, -4.618, 2.721], [-4.618, -1.539, 2.721], [-7.696, -10.775, 2.721], [-1.539, -4.618, 2.721], [-1.539, -1.539, 2.721], [-4.618, -10.775, 2.721], [-4.618, -7.696, 2.721], [-7.696, -7.696, 2.721], [-4.618, -3.079, 3.81], [-7.696, -12.314, 3.81], [-7.696, -9.236, 3.81], [-1.539, -3.079, 3.81], [-4.618, -12.314, 3.81], [-4.618, -9.236, 3.81], [-4.618, -6.157, 3.81], [-1.539, -6.157, 3.81], [-3.078, -6.16, 4.898], [-3.078, -3.08, 4.897], [-6.157, -12.315, 4.898], [-6.157, -6.16, 4.898], [-6.157, -3.08, 4.897], [-3.078, -12.315, 4.898], [-3.078, -9.237, 4.898], [-6.157, -9.237, 4.898], [-6.157, -4.621, 5.988], [-3.079, -1.539, 5.989], [-3.078, -4.621, 5.988], [-6.157, -1.54, 5.989], [-6.158, -7.7, 5.992], [-6.158, -10.775, 5.992], [-3.077, -10.775, 5.992], [-3.078, -7.7, 5.993], [-4.617, -4.622, 7.074], [-1.539, -1.542, 7.075], [-4.618, -1.541, 7.076], [-1.538, -4.623, 7.075], [-4.617, -10.778, 7.078], [-4.617, -7.701, 7.078], [-7.695, -7.702, 7.082], [-7.696, -10.776, 7.082], [-4.618, -3.082, 8.163], [-1.539, -3.084, 8.163], [-4.618, -6.162, 8.17], [-4.618, -12.316, 8.17], [-1.538, -6.163, 8.174], [-7.696, -12.315, 8.174], [-4.618, -9.24, 8.175], [-7.695, -9.24, 8.185], [-3.079, -3.084, 9.244], [-6.157, -3.084, 9.244], [-0.002, -0.008, 9.254], [-3.079, -6.161, 9.253], [-3.076, -0.008, 9.255], [-6.154, -6.161, 9.256], [-3.084, -9.241, 9.264], [-6.15, -9.242, 9.266], [-3.08, -4.62, 10.335], [-6.16, -1.549, 10.336], [-3.078, -1.551, 10.337], [-6.155, -4.618, 10.338], [-3.083, -7.701, 10.357], [-3.084, -10.781, 10.357], [-6.148, -7.701, 10.361], [-6.149, -10.782, 10.36], [-1.541, -4.625, 11.425], [-4.62, -1.546, 11.425], [-1.539, -1.565, 11.427], [-4.616, -4.605, 11.428], [-7.697, -10.789, 11.44], [-7.696, -7.697, 11.441], [-4.612, -7.634, 11.452], [-4.614, -10.852, 11.451], [-1.54, -6.133, 12.596], [-4.619, -0.035, 12.595], [-1.543, -3.089, 12.611], [-4.621, -3.077, 12.611], [-4.617, -6.134, 12.626], [-1.541, -0.033, 12.626], [-7.694, -9.241, 12.636], [-4.611, -9.241, 12.661], [-6.163, -4.62, 13.788], [-3.083, -1.54, 13.788], [-6.161, -1.593, 13.796], [-3.082, -4.574, 13.799], [-6.186, -7.629, 13.807], [-6.197, -10.842, 13.811], [-3.032, -7.616, 13.821], [-3.041, -10.871, 13.818], [-4.606, -9.241, 14.15], [-4.584, -9.253, 16.44], [-4.596, -5.77, 16.822], [-1.519, -0.433, 16.826], [-4.578, -2.339, 16.866], [-1.5, -3.875, 16.878], [-7.665, -11.175, 16.915], [-7.662, -7.358, 16.923], [-3.532, -10.996, 19.514], [-6.562, -9.268, 19.498], [-3.535, -7.526, 19.519], [-6.581, -2.188, 19.563], [-3.51, -0.503, 19.566], [-6.581, -5.709, 19.571], [-3.505, -4.019, 19.564], [-7.653, -11.006, 22.237], [-4.564, -9.26, 22.245], [-7.635, -7.501, 22.227], [-4.554, -2.22, 22.271], [-1.487, -0.45, 22.26], [-4.536, -5.747, 22.276], [-1.473, -3.972, 22.259], [-3.532, -11.057, 24.971], [-6.602, -9.235, 24.936], [-3.484, -7.55, 24.963], [-6.603, -2.231, 24.945], [-3.536, -0.403, 24.971], [-6.586, -5.739, 24.93], [-3.488, -3.924, 24.973]]}, "structure_relaxed_in_r2scan": {"lattice_angstrom": [[-6.157, 0.0, 0.0], [-3.079, -12.314, 0.0], [-0.469, -5.743, 43.212]], "species": ["Lu", "Lu", "Lu", "Lu", "Lu", "Lu", "Lu", "C", "Lu", "Lu", "Lu", "Lu", "Lu", "Lu", "Lu", "Si", "Si", "Si", "Si", "Si", "Si", "Si", "Si", "C", "C", "C", "C", "C", "C", "C", "C", "Si", "Si", "Si", "Si", "Si", "Si", "Si", "Si", "C", "C", "C", "C", "C", "C", "C", "C", "Si", "Si", "Si", "Si", "Si", "Si", "Si", "Si", "C", "C", "C", "C", "C", "C", "C", "C", "Si", "Si", "Si", "Si", "Si", "Si", "Si", "Si", "C", "C", "C", "C", "C", "C", "C", "C", "Si", "Si", "Si", "Si", "Si", "Si", "Si", "Si", "C", "C", "C", "C", "C", "C", "C", "C", "Si", "Si", "Si", "Si", "Si", "Si", "Si", "Si", "C", "C", "C", "C", "C", "C", "C", "C", "Si", "Si", "Si", "Si", "Si", "Si", "Si", "Si", "C", "C", "C", "C", "C", "C", "C", "C", "Si", "Si", "Si", "Si", "Si", "Si", "Si", "Si", "C", "C", "C", "C", "C", "C", "C", "C", "Si", "Si", "Si", "Si", "Si", "Si", "Si", "Si", "C", "C", "C", "C", "C", "C", "C", "C", "Si", "Si", "Si", "Si", "Si", "Si", "Si", "Si", "C", "C", "C", "C", "C", "C", "C", "C", "Si", "Si", "Si", "Si", "Si", "Si", "Si", "Si", "C", "C", "C", "C", "C", "C", "C", "C", "Lu", "Lu", "Lu", "Lu", "Lu", "Lu", "Lu", "Lu", "C", "Lu", "Lu", "Lu", "Lu", "Lu", "Lu", "Lu", "Lu", "Lu", "Lu", "Lu", "Lu", "Lu", "Lu", "Lu", "Lu", "Lu", "Lu", "Lu", "Lu", "Lu", "Lu", "Lu", "Lu", "Lu", "Lu", "Lu", "Lu"], "cartesian_positions_angstrom": [[-3.949, -0.001, -15.453], [-4.207, -3.595, -15.439], [-7.276, -8.708, -15.433], [-4.135, -7.118, -15.467], [-7.214, -5.196, -15.467], [-0.976, -1.7, -15.359], [-4.04, -10.62, -15.365], [-1.898, 0.003, -13.911], [-6.159, -10.568, -12.904], [-3.087, -1.734, -12.902], [-6.214, -6.936, -12.74], [-3.134, -5.362, -12.747], [-0.138, 0.004, -12.345], [-6.1, -3.396, -12.256], [-3.018, -8.909, -12.256], [-4.437, -1.558, -10.396], [-7.514, -10.754, -10.398], [-4.813, -10.741, -10.388], [-1.735, -1.572, -10.388], [-7.484, -7.625, -10.327], [-4.408, -4.689, -10.328], [-4.822, -7.624, -10.345], [-1.742, -4.691, -10.345], [-1.537, 0.001, -9.312], [-4.614, 0.001, -9.306], [-7.695, -9.22, -9.281], [-4.617, -3.093, -9.283], [-4.624, -9.214, -9.282], [-1.545, -3.1, -9.283], [-4.616, -6.159, -9.18], [-7.694, -6.154, -9.18], [-3.076, -12.314, -8.216], [-3.08, -9.232, -8.196], [-6.159, -3.082, -8.197], [-3.078, 0.0, -8.19], [-6.158, -9.218, -8.168], [-3.08, -3.096, -8.168], [-3.077, -6.185, -8.124], [-6.156, -6.128, -8.124], [-3.079, -10.779, -7.11], [-6.158, -1.535, -7.11], [-6.156, -10.774, -7.096], [-3.077, -1.539, -7.096], [-6.158, -7.693, -7.064], [-3.078, -7.723, -7.059], [-3.079, -4.62, -7.064], [-6.157, -4.59, -7.059], [-7.701, -10.777, -6.003], [-4.613, -10.777, -6.002], [-1.534, -1.536, -6.002], [-4.622, -1.536, -6.003], [-4.618, -7.705, -5.979], [-7.696, -7.705, -5.979], [-1.539, -4.609, -5.979], [-4.618, -4.609, -5.979], [-7.696, -9.244, -4.898], [-1.539, -6.157, -4.897], [-1.539, -3.07, -4.898], [-4.618, -9.244, -4.898], [-4.618, -6.157, -4.897], [-4.617, -3.07, -4.898], [-4.619, 0.0, -4.908], [-1.538, 0.0, -4.906], [-6.157, -12.314, -3.81], [-6.157, -9.236, -3.81], [-6.157, -6.157, -3.81], [-3.079, -12.314, -3.81], [-3.079, -9.236, -3.81], [-3.079, -6.157, -3.81], [-3.079, -3.079, -3.81], [-6.157, -3.079, -3.81], [-6.157, -10.775, -2.721], [-6.157, -7.696, -2.721], [-6.157, -4.618, -2.721], [-3.079, -10.775, -2.721], [-3.079, -7.696, -2.721], [-3.079, -4.618, -2.721], [-3.079, -1.539, -2.721], [-6.157, -1.539, -2.721], [-1.539, -1.539, -1.633], [-4.618, -10.775, -1.633], [-4.618, -7.696, -1.633], [-4.618, -1.539, -1.633], [-7.696, -10.775, -1.633], [-7.696, -7.696, -1.633], [-1.539, -4.618, -1.633], [-4.618, -4.618, -1.633], [-1.539, 0.0, -0.544], [-4.618, -9.236, -0.544], [-4.618, -6.157, -0.544], [-4.618, 0.0, -0.544], [-7.696, -9.236, -0.544], [-1.539, -6.157, -0.544], [-1.539, -3.079, -0.544], [-4.618, -3.079, -0.544], [-6.157, -3.079, 0.544], [-3.079, -12.314, 0.544], [-3.079, -9.236, 0.544], [-3.079, -3.079, 0.544], [-6.157, -12.314, 0.544], [-6.157, -9.236, 0.544], [-6.157, -6.157, 0.544], [-3.079, -6.157, 0.544], [-6.157, -1.539, 1.633], [-3.079, -10.775, 1.633], [-3.079, -7.696, 1.633], [-3.079, -1.539, 1.633], [-6.157, -10.775, 1.633], [-6.157, -7.696, 1.633], [-6.157, -4.618, 1.633], [-3.079, -4.618, 1.633], [-4.618, -4.618, 2.721], [-4.618, -1.539, 2.721], [-7.696, -10.775, 2.721], [-1.539, -4.618, 2.721], [-1.539, -1.539, 2.721], [-4.618, -10.775, 2.721], [-4.618, -7.696, 2.721], [-7.696, -7.696, 2.721], [-4.618, -3.079, 3.81], [-7.696, -12.314, 3.81], [-7.696, -9.236, 3.81], [-1.539, -3.079, 3.81], [-4.618, -12.314, 3.81], [-4.618, -9.236, 3.81], [-4.618, -6.157, 3.81], [-1.539, -6.157, 3.81], [-3.078, -6.159, 4.899], [-3.078, -3.079, 4.899], [-6.157, -12.313, 4.899], [-6.157, -6.159, 4.899], [-6.157, -3.079, 4.899], [-3.078, -12.313, 4.899], [-3.078, -9.236, 4.9], [-6.157, -9.236, 4.899], [-6.157, -4.619, 5.989], [-3.078, -1.538, 5.989], [-3.078, -4.62, 5.99], [-6.156, -1.538, 5.99], [-6.158, -7.698, 5.991], [-6.158, -10.774, 5.991], [-3.078, -10.774, 5.992], [-3.078, -7.698, 5.992], [-4.618, -4.62, 7.077], [-1.539, -1.538, 7.077], [-4.617, -1.536, 7.078], [-1.538, -4.622, 7.078], [-4.618, -10.773, 7.08], [-4.618, -7.699, 7.08], [-7.695, -7.701, 7.084], [-7.696, -10.772, 7.084], [-4.617, -3.077, 8.164], [-1.538, -3.081, 8.164], [-4.618, -6.159, 8.168], [-4.618, -12.313, 8.169], [-1.538, -6.16, 8.173], [-7.695, -12.312, 8.173], [-4.619, -9.236, 8.173], [-7.694, -9.236, 8.184], [-3.077, -3.079, 9.247], [-6.156, -3.078, 9.247], [-0.002, 0.005, 9.256], [-3.08, -6.164, 9.256], [-3.076, 0.006, 9.261], [-6.154, -6.164, 9.26], [-3.085, -9.236, 9.267], [-6.15, -9.236, 9.274], [-3.08, -4.617, 10.333], [-6.159, -1.541, 10.334], [-3.075, -1.544, 10.336], [-6.153, -4.614, 10.336], [-3.085, -7.696, 10.352], [-3.086, -10.776, 10.352], [-6.149, -7.696, 10.362], [-6.15, -10.776, 10.363], [-1.54, -4.622, 11.42], [-4.618, -1.536, 11.421], [-1.538, -1.549, 11.428], [-4.615, -4.609, 11.428], [-7.705, -10.774, 11.452], [-7.704, -7.698, 11.451], [-4.609, -7.655, 11.477], [-4.608, -10.818, 11.477], [-1.535, -6.125, 12.594], [-4.615, -0.033, 12.595], [-1.54, -3.089, 12.606], [-4.619, -3.069, 12.606], [-4.61, -6.135, 12.648], [-1.533, -0.024, 12.649], [-7.701, -9.236, 12.641], [-4.619, -9.237, 12.648], [-6.169, -4.634, 13.749], [-3.088, -1.522, 13.752], [-6.167, -1.599, 13.753], [-3.09, -4.563, 13.752], [-6.19, -7.662, 13.808], [-6.198, -10.804, 13.807], [-3.013, -7.621, 13.866], [-3.021, -10.86, 13.868], [-4.576, -9.237, 14.173], [-4.569, -9.24, 16.443], [-4.58, -5.715, 16.917], [-1.517, -0.452, 16.932], [-4.591, -2.259, 16.932], [-1.508, -3.907, 16.93], [-7.655, -11.091, 17.017], [-7.651, -7.405, 17.014], [-3.542, -10.977, 19.644], [-6.57, -9.265, 19.644], [-3.555, -7.532, 19.617], [-6.597, -2.183, 19.667], [-3.53, -0.479, 19.687], [-6.609, -5.713, 19.686], [-3.521, -3.993, 19.646], [-7.67, -11.02, 22.324], [-4.568, -9.243, 22.391], [-7.669, -7.512, 22.285], [-4.565, -2.245, 22.354], [-1.505, -0.439, 22.349], [-4.571, -5.753, 22.338], [-1.51, -3.969, 22.326], [-3.536, -11.034, 25.081], [-6.636, -9.247, 25.007], [-3.518, -7.521, 25.101], [-6.62, -2.23, 25.015], [-3.533, -0.441, 25.072], [-6.614, -5.744, 24.974], [-3.514, -3.952, 25.106]]}}, {"contact_face": "(10-10)", "contact_strains_percent": [5.9, -7.0], "area_angstrom2": 37.9, "formula": "C39Lu20Si37", "electron_barrier_eV": 0.44, "hole_barrier_eV": 1.78, "interface_energy_J_per_m2": 0.75, "rough_electron_barriers_at_the_semiconductors_upper_and_lower_faces_from_the_field_in_its_middle_eV": [0.23, 0.64], "k_mesh": [6, 4, 1], "largest_force_eV_per_angstrom": 0.081, "relaxation_settled": true, "thickest_mixed_layer_angstrom": 2.2, "contact_atoms": 20, "contact_atoms_over_3.6_angstrom_from_the_semiconductors": 8, "structure_from_the_learned_potential": {"lattice_angstrom": [[-6.157, 0.0, 0.0], [-3.079, -6.157, 0.0], [-0.708, -1.502, 34.745]], "species": ["Lu", "Lu", "Lu", "Lu", "Lu", "Lu", "C", "C", "Si", "Si", "Si", "Si", "C", "C", "C", "C", "Si", "Si", "Si", "Si", "C", "C", "C", "C", "Si", "Si", "Si", "Si", "C", "C", "C", "C", "Si", "Si", "Si", "Si", "C", "C", "C", "C", "Si", "Si", "Si", "Si", "C", "C", "C", "C", "Si", "Si", "Si", "Si", "C", "C", "C", "C", "Si", "Si", "Si", "Si", "C", "C", "C", "C", "Si", "Si", "Si", "Si", "C", "C", "C", "C", "Si", "Si", "Si", "Si", "C", "C", "C", "C", "Lu", "Lu", "Lu", "Lu", "C", "Si", "Lu", "Lu", "Lu", "Lu", "Lu", "Lu", "Lu", "Lu", "Lu", "Lu"], "cartesian_positions_angstrom": [[-2.302, -3.533, -13.201], [-3.88, -0.263, -13.135], [-4.579, -5.02, -10.906], [-6.134, -2.059, -10.896], [-3.069, -1.884, -10.577], [-7.704, -5.07, -10.085], [-4.619, -3.026, -9.316], [-1.526, -2.907, -9.257], [-6.133, -3.049, -8.185], [-0.341, -0.037, -8.177], [-3.096, -3.076, -8.15], [-2.756, -0.015, -8.142], [-3.075, -4.624, -7.1], [-6.16, -4.599, -7.098], [-6.167, -1.547, -7.057], [-3.072, -1.55, -7.05], [-7.695, -4.631, -6.009], [-4.621, -1.514, -5.997], [-4.618, -4.61, -5.991], [-1.538, -1.552, -5.964], [-4.618, -3.066, -4.905], [-1.54, -3.096, -4.897], [-1.54, 0.006, -4.9], [-4.618, 0.008, -4.901], [-3.079, -6.157, -3.81], [-6.157, -6.157, -3.81], [-6.157, -3.079, -3.81], [-3.079, -3.079, -3.81], [-3.079, -4.618, -2.721], [-6.157, -4.618, -2.721], [-6.157, -1.539, -2.721], [-3.079, -1.539, -2.721], [-4.618, -1.539, -1.633], [-1.539, -1.539, -1.633], [-4.618, -4.618, -1.633], [-7.696, -4.618, -1.633], [-4.618, 0.0, -0.544], [-1.539, 0.0, -0.544], [-4.618, -3.079, -0.544], [-1.539, -3.079, -0.544], [-3.079, -3.079, 0.544], [-6.157, -3.079, 0.544], [0.0, 0.0, 0.544], [-3.079, 0.0, 0.544], [-3.079, -1.539, 1.633], [-6.157, -1.539, 1.633], [-3.079, -4.618, 1.633], [-6.157, -4.618, 1.633], [-7.696, -4.618, 2.721], [-4.618, -4.618, 2.721], [-4.618, -1.539, 2.721], [-1.539, -1.539, 2.721], [-1.539, -3.079, 3.81], [-4.618, -3.079, 3.81], [-4.618, 0.0, 3.81], [-1.539, 0.0, 3.81], [-6.156, -6.158, 4.894], [-3.078, -6.157, 4.896], [-3.078, -3.082, 4.896], [-6.157, -3.08, 4.894], [-6.156, -4.619, 5.987], [-3.075, -1.542, 5.987], [-6.16, -1.54, 5.988], [-3.079, -4.62, 5.995], [-4.616, -1.543, 7.061], [-1.54, -1.54, 7.077], [-4.623, -4.63, 7.076], [-7.69, -4.618, 7.072], [-4.623, -3.085, 8.156], [-4.612, -0.003, 8.151], [-1.553, -0.006, 8.179], [-7.688, -3.08, 8.176], [-9.213, -6.152, 9.243], [-3.093, -3.095, 9.246], [-6.138, -3.016, 9.256], [-3.108, -0.067, 9.27], [-3.082, -4.628, 10.399], [-6.14, -1.54, 10.422], [-3.093, -1.53, 10.445], [-6.164, -4.63, 10.457], [-1.569, -3.053, 11.567], [-1.512, -0.056, 11.553], [-4.568, -3.032, 11.681], [-4.741, -0.028, 11.812], [-6.152, -4.65, 11.95], [-3.0, -4.146, 13.731], [-6.009, -4.817, 14.24], [-1.308, -1.79, 14.697], [-2.725, -5.286, 16.096], [-4.316, -2.158, 15.452], [-6.759, -3.268, 17.646], [-2.399, -0.27, 17.602], [-5.393, -0.446, 18.819], [-3.696, -3.4, 18.69], [-6.066, -4.913, 20.698], [-1.524, -1.894, 20.786]]}, "structure_relaxed_in_r2scan": {"lattice_angstrom": [[-6.157, 0.0, 0.0], [-3.079, -6.157, 0.0], [-0.657, -1.427, 35.109]], "species": ["Lu", "Lu", "Lu", "Lu", "Lu", "Lu", "C", "C", "Si", "Si", "Si", "Si", "C", "C", "C", "C", "Si", "Si", "Si", "Si", "C", "C", "C", "C", "Si", "Si", "Si", "Si", "C", "C", "C", "C", "Si", "Si", "Si", "Si", "C", "C", "C", "C", "Si", "Si", "Si", "Si", "C", "C", "C", "C", "Si", "Si", "Si", "Si", "C", "C", "C", "C", "Si", "Si", "Si", "Si", "C", "C", "C", "C", "Si", "Si", "Si", "Si", "C", "C", "C", "C", "Si", "Si", "Si", "Si", "C", "C", "C", "C", "Lu", "Lu", "Lu", "Lu", "C", "Si", "Lu", "Lu", "Lu", "Lu", "Lu", "Lu", "Lu", "Lu", "Lu", "Lu"], "cartesian_positions_angstrom": [[-2.315, -3.623, -13.227], [-3.822, -0.343, -13.256], [-4.504, -5.092, -10.987], [-6.134, -2.174, -10.909], [-3.083, -1.94, -10.582], [-7.629, -5.105, -10.052], [-4.636, -3.071, -9.332], [-1.528, -2.936, -9.265], [-6.137, -3.053, -8.177], [-0.328, -0.023, -8.18], [-3.098, -3.09, -8.149], [-2.741, -0.024, -8.141], [-3.079, -4.62, -7.086], [-6.158, -4.602, -7.091], [-6.162, -1.546, -7.069], [-3.074, -1.562, -7.059], [-7.694, -4.63, -6.005], [-4.621, -1.517, -6.002], [-4.62, -4.603, -5.985], [-1.536, -1.559, -5.973], [-4.619, -3.064, -4.899], [-1.539, -3.094, -4.893], [-1.54, 0.002, -4.905], [-4.617, 0.004, -4.901], [-3.079, -6.157, -3.81], [-6.157, -6.157, -3.81], [-6.157, -3.079, -3.81], [-3.079, -3.079, -3.81], [-3.079, -4.618, -2.721], [-6.157, -4.618, -2.721], [-6.157, -1.539, -2.721], [-3.079, -1.539, -2.721], [-4.618, -1.539, -1.633], [-1.539, -1.539, -1.633], [-4.618, -4.618, -1.633], [-7.696, -4.618, -1.633], [-4.618, 0.0, -0.544], [-1.539, 0.0, -0.544], [-4.618, -3.079, -0.544], [-1.539, -3.079, -0.544], [-3.079, -3.079, 0.544], [-6.157, -3.079, 0.544], [0.0, 0.0, 0.544], [-3.079, 0.0, 0.544], [-3.079, -1.539, 1.633], [-6.157, -1.539, 1.633], [-3.079, -4.618, 1.633], [-6.157, -4.618, 1.633], [-7.696, -4.618, 2.721], [-4.618, -4.618, 2.721], [-4.618, -1.539, 2.721], [-1.539, -1.539, 2.721], [-1.539, -3.079, 3.81], [-4.618, -3.079, 3.81], [-4.618, 0.0, 3.81], [-1.539, 0.0, 3.81], [-6.157, -6.157, 4.898], [-3.078, -6.156, 4.899], [-3.078, -3.08, 4.898], [-6.157, -3.078, 4.898], [-6.157, -4.617, 5.988], [-3.077, -1.541, 5.988], [-6.157, -1.538, 5.988], [-3.078, -4.618, 5.992], [-4.616, -1.538, 7.07], [-1.538, -1.537, 7.077], [-4.62, -4.623, 7.077], [-7.692, -4.616, 7.079], [-4.623, -3.081, 8.159], [-4.609, 0.0, 8.158], [-1.542, -0.001, 8.168], [-7.693, -3.076, 8.171], [-9.222, -6.158, 9.253], [-3.09, -3.077, 9.253], [-6.148, -3.031, 9.271], [-3.086, -0.044, 9.276], [-3.057, -4.629, 10.419], [-6.148, -1.549, 10.435], [-3.088, -1.509, 10.45], [-6.14, -4.625, 10.446], [-1.601, -3.072, 11.585], [-1.486, -0.043, 11.617], [-4.594, -3.026, 11.67], [-4.702, -0.031, 11.733], [-6.156, -4.65, 11.966], [-3.065, -4.127, 13.77], [-6.042, -4.783, 14.237], [-1.427, -1.852, 14.823], [-2.874, -5.148, 16.204], [-4.427, -2.088, 15.533], [-6.628, -3.318, 17.736], [-2.495, -0.398, 17.729], [-5.526, -0.444, 19.012], [-3.584, -3.363, 18.9], [-5.965, -4.952, 20.864], [-1.46, -1.98, 21.042]]}}, {"contact_face": "(10-10)", "contact_strains_percent": [5.8, -6.9], "area_angstrom2": 56.9, "formula": "C66Lu30Si60", "electron_barrier_eV": 0.44, "hole_barrier_eV": 1.78, "interface_energy_J_per_m2": 0.64, "k_mesh": [4, 4, 1], "largest_force_eV_per_angstrom": 0.092, "relaxation_settled": true, "thickest_mixed_layer_angstrom": 1.8, "contact_atoms": 30, "contact_atoms_over_3.6_angstrom_from_the_semiconductors": 14, "structure_from_the_learned_potential": {"lattice_angstrom": [[6.157, 0.0, 0.0], [0.0, 9.236, 0.0], [0.055, 3.5, 35.957]], "species": ["Lu", "Lu", "Lu", "Lu", "Lu", "Lu", "Lu", "Lu", "Lu", "C", "C", "C", "C", "Si", "Si", "Si", "Si", "Si", "Si", "C", "C", "C", "C", "C", "C", "Si", "Si", "Si", "Si", "Si", "Si", "C", "C", "C", "C", "C", "C", "Si", "Si", "Si", "Si", "Si", "Si", "C", "C", "C", "C", "C", "C", "Si", "Si", "Si", "Si", "Si", "Si", "C", "C", "C", "C", "C", "C", "Si", "Si", "Si", "Si", "Si", "Si", "C", "C", "C", "C", "C", "C", "Si", "Si", "Si", "Si", "Si", "Si", "C", "C", "C", "C", "C", "C", "Si", "Si", "Si", "Si", "Si", "Si", "C", "C", "C", "C", "C", "C", "Si", "Si", "Si", "Si", "Si", "Si", "C", "C", "C", "C", "C", "C", "Si", "Si", "Si", "Si", "Si", "Si", "C", "C", "C", "C", "C", "C", "Si", "Si", "Si", "Si", "Si", "Si", "C", "C", "C", "C", "C", "C", "Lu", "Lu", "Lu", "Lu", "Lu", "Lu", "C", "C", "Lu", "Lu", "Lu", "Lu", "Lu", "Lu", "Lu", "Lu", "Lu", "Lu", "Lu", "Lu", "Lu", "Lu", "Lu"], "cartesian_positions_angstrom": [[1.581, 9.054, -13.433], [3.471, 5.781, -13.416], [6.167, 2.948, -13.383], [1.626, 4.315, -10.696], [3.112, 1.314, -10.658], [6.11, 7.397, -10.561], [0.044, 1.273, -10.666], [4.698, 4.265, -10.64], [3.035, 7.438, -10.532], [4.631, 0.09, -9.347], [1.555, 0.091, -9.345], [1.514, 6.181, -9.27], [4.595, 6.162, -9.263], [3.35, 3.111, -8.197], [3.09, -0.005, -8.171], [5.905, 3.103, -8.189], [0.01, 9.225, -8.175], [6.146, 6.114, -8.157], [3.062, 6.112, -8.158], [-0.004, 1.541, -7.099], [3.092, 1.547, -7.102], [3.076, 7.69, -7.076], [-0.003, 7.689, -7.075], [3.075, 4.609, -7.056], [6.152, 4.61, -7.054], [1.543, 1.561, -6.017], [4.616, 7.699, -5.989], [1.538, 7.7, -5.99], [4.621, 1.539, -5.988], [1.536, 4.599, -5.988], [4.615, 4.619, -5.966], [1.539, 3.075, -4.898], [1.539, 6.154, -4.904], [1.539, 0.014, -4.912], [4.618, 3.076, -4.894], [4.617, 6.164, -4.894], [4.617, 0.001, -4.898], [3.079, 0.0, -3.81], [3.079, 3.079, -3.81], [3.079, 6.157, -3.81], [6.157, 0.0, -3.81], [6.157, 3.079, -3.81], [6.157, 6.157, -3.81], [3.079, 1.539, -2.721], [3.079, 4.618, -2.721], [3.079, 7.696, -2.721], [6.157, 1.539, -2.721], [6.157, 4.618, -2.721], [6.157, 7.696, -2.721], [4.618, 7.696, -1.633], [4.618, 1.539, -1.633], [4.618, 4.618, -1.633], [1.539, 7.696, -1.633], [1.539, 1.539, -1.633], [1.539, 4.618, -1.633], [4.618, 0.0, -0.544], [4.618, 3.079, -0.544], [4.618, 6.157, -0.544], [1.539, 0.0, -0.544], [1.539, 3.079, -0.544], [1.539, 6.157, -0.544], [0.0, 6.157, 0.544], [0.0, 0.0, 0.544], [0.0, 3.079, 0.544], [3.079, 6.157, 0.544], [3.079, 0.0, 0.544], [3.079, 3.079, 0.544], [0.0, 7.696, 1.633], [0.0, 1.539, 1.633], [0.0, 4.618, 1.633], [3.079, 7.696, 1.633], [3.079, 1.539, 1.633], [3.079, 4.618, 1.633], [1.539, 4.618, 2.721], [1.539, 7.696, 2.721], [1.539, 1.539, 2.721], [4.618, 4.618, 2.721], [4.618, 7.696, 2.721], [4.618, 1.539, 2.721], [1.539, 6.157, 3.81], [1.539, 0.0, 3.81], [1.539, 3.079, 3.81], [4.618, 6.157, 3.81], [4.618, 0.0, 3.81], [4.618, 3.079, 3.81], [3.079, 3.077, 4.898], [3.079, 6.156, 4.899], [3.078, -0.001, 4.899], [6.158, 3.077, 4.898], [6.158, 6.155, 4.898], [6.158, -0.001, 4.898], [6.159, 1.538, 5.989], [6.158, 7.695, 5.99], [0.0, 4.614, 5.989], [3.078, 7.695, 5.99], [3.079, 4.616, 5.99], [3.078, 1.538, 5.991], [4.619, 1.535, 7.077], [4.619, 7.695, 7.077], [4.619, 4.612, 7.078], [1.539, 7.694, 7.08], [1.539, 4.612, 7.079], [1.539, 1.538, 7.081], [4.618, 3.071, 8.169], [4.622, 6.153, 8.165], [4.617, -0.002, 8.17], [1.541, 6.15, 8.169], [1.536, -0.001, 8.171], [1.539, 3.076, 8.178], [3.078, 9.229, 9.255], [0.002, 6.161, 9.255], [3.085, 6.143, 9.247], [6.152, 3.076, 9.261], [3.084, 3.062, 9.261], [6.154, 9.237, 9.261], [6.159, 4.621, 10.348], [3.086, 7.676, 10.329], [3.058, 1.527, 10.355], [0.011, 7.701, 10.348], [6.136, 1.548, 10.359], [3.106, 4.6, 10.346], [1.558, 4.613, 11.416], [4.594, 1.489, 11.452], [1.507, 1.516, 11.464], [4.614, 7.687, 11.43], [4.638, 4.68, 11.456], [1.573, 7.686, 11.442], [1.556, 6.129, 12.562], [4.58, -0.014, 12.547], [1.52, 9.215, 12.643], [1.537, 3.088, 12.589], [4.589, 3.065, 12.66], [4.64, 6.183, 12.637], [3.126, 4.857, 13.811], [5.844, 1.164, 14.026], [0.186, 7.523, 13.774], [0.164, 4.489, 13.859], [2.717, 1.667, 13.923], [3.309, 7.917, 13.951], [4.554, 3.066, 14.125], [5.081, 8.534, 15.491], [4.574, 3.315, 16.382], [0.623, -0.096, 16.888], [1.866, 6.07, 16.81], [4.933, 6.529, 16.736], [1.503, 3.001, 17.004], [3.668, 0.219, 17.068], [3.496, 4.668, 19.365], [5.588, 1.768, 19.387], [1.84, 7.754, 19.738], [4.9, 7.836, 19.853], [0.412, 4.806, 19.718], [2.512, 1.659, 19.9], [3.144, 6.156, 22.352], [4.717, 3.203, 22.328], [0.459, 0.335, 22.306]]}, "structure_relaxed_in_r2scan": {"lattice_angstrom": [[6.157, 0.0, 0.0], [0.0, 9.236, 0.0], [0.146, 3.472, 36.116]], "species": ["Lu", "Lu", "Lu", "Lu", "Lu", "Lu", "Lu", "Lu", "Lu", "C", "C", "C", "C", "Si", "Si", "Si", "Si", "Si", "Si", "C", "C", "C", "C", "C", "C", "Si", "Si", "Si", "Si", "Si", "Si", "C", "C", "C", "C", "C", "C", "Si", "Si", "Si", "Si", "Si", "Si", "C", "C", "C", "C", "C", "C", "Si", "Si", "Si", "Si", "Si", "Si", "C", "C", "C", "C", "C", "C", "Si", "Si", "Si", "Si", "Si", "Si", "C", "C", "C", "C", "C", "C", "Si", "Si", "Si", "Si", "Si", "Si", "C", "C", "C", "C", "C", "C", "Si", "Si", "Si", "Si", "Si", "Si", "C", "C", "C", "C", "C", "C", "Si", "Si", "Si", "Si", "Si", "Si", "C", "C", "C", "C", "C", "C", "Si", "Si", "Si", "Si", "Si", "Si", "C", "C", "C", "C", "C", "C", "Si", "Si", "Si", "Si", "Si", "Si", "C", "C", "C", "C", "C", "C", "Lu", "Lu", "Lu", "Lu", "Lu", "Lu", "C", "C", "Lu", "Lu", "Lu", "Lu", "Lu", "Lu", "Lu", "Lu", "Lu", "Lu", "Lu", "Lu", "Lu", "Lu", "Lu"], "cartesian_positions_angstrom": [[1.55, 9.2, -13.639], [3.476, 5.56, -13.363], [6.417, 3.095, -13.384], [1.725, 4.288, -10.71], [3.083, 1.318, -10.61], [6.147, 7.361, -10.53], [0.01, 1.225, -10.699], [4.82, 4.278, -10.589], [3.076, 7.409, -10.52], [4.618, 0.068, -9.373], [1.541, 0.074, -9.368], [1.512, 6.156, -9.275], [4.594, 6.165, -9.254], [3.333, 3.106, -8.208], [3.078, -0.01, -8.172], [5.956, 3.093, -8.191], [0.001, 9.234, -8.183], [6.147, 6.114, -8.134], [3.059, 6.106, -8.147], [-0.004, 1.532, -7.099], [3.093, 1.54, -7.11], [3.069, 7.686, -7.084], [-0.006, 7.695, -7.081], [3.08, 4.604, -7.06], [6.154, 4.608, -7.049], [1.542, 1.555, -6.02], [4.613, 7.701, -5.991], [1.535, 7.702, -5.99], [4.622, 1.532, -5.996], [1.54, 4.6, -5.989], [4.616, 4.616, -5.971], [1.54, 3.072, -4.903], [1.539, 6.154, -4.905], [1.54, 0.013, -4.912], [4.618, 3.07, -4.902], [4.616, 6.161, -4.896], [4.616, 0.002, -4.898], [3.079, 0.0, -3.81], [3.079, 3.079, -3.81], [3.079, 6.157, -3.81], [6.157, 0.0, -3.81], [6.157, 3.079, -3.81], [6.157, 6.157, -3.81], [3.079, 1.539, -2.721], [3.079, 4.618, -2.721], [3.079, 7.696, -2.721], [6.157, 1.539, -2.721], [6.157, 4.618, -2.721], [6.157, 7.696, -2.721], [4.618, 7.696, -1.633], [4.618, 1.539, -1.633], [4.618, 4.618, -1.633], [1.539, 7.696, -1.633], [1.539, 1.539, -1.633], [1.539, 4.618, -1.633], [4.618, 0.0, -0.544], [4.618, 3.079, -0.544], [4.618, 6.157, -0.544], [1.539, 0.0, -0.544], [1.539, 3.079, -0.544], [1.539, 6.157, -0.544], [0.0, 6.157, 0.544], [0.0, 0.0, 0.544], [0.0, 3.079, 0.544], [3.079, 6.157, 0.544], [3.079, 0.0, 0.544], [3.079, 3.079, 0.544], [0.0, 7.696, 1.633], [0.0, 1.539, 1.633], [0.0, 4.618, 1.633], [3.079, 7.696, 1.633], [3.079, 1.539, 1.633], [3.079, 4.618, 1.633], [1.539, 4.618, 2.721], [1.539, 7.696, 2.721], [1.539, 1.539, 2.721], [4.618, 4.618, 2.721], [4.618, 7.696, 2.721], [4.618, 1.539, 2.721], [1.539, 6.157, 3.81], [1.539, 0.0, 3.81], [1.539, 3.079, 3.81], [4.618, 6.157, 3.81], [4.618, 0.0, 3.81], [4.618, 3.079, 3.81], [3.078, 3.084, 4.901], [3.078, 6.165, 4.9], [3.077, 0.004, 4.899], [6.157, 3.082, 4.901], [6.157, 6.162, 4.9], [6.158, 0.001, 4.899], [6.156, 1.541, 5.987], [6.156, 7.7, 5.992], [-0.001, 4.622, 5.99], [3.076, 7.703, 5.993], [3.076, 4.626, 5.99], [3.078, 1.544, 5.988], [4.617, 1.544, 7.078], [4.616, 7.704, 7.08], [4.616, 4.621, 7.079], [1.537, 7.706, 7.084], [1.537, 4.62, 7.082], [1.538, 1.547, 7.08], [4.613, 3.08, 8.17], [4.616, 6.164, 8.166], [4.611, 0.008, 8.169], [1.535, 6.161, 8.169], [1.533, 0.012, 8.175], [1.534, 3.084, 8.18], [3.075, 9.24, 9.265], [-0.006, 6.175, 9.259], [3.078, 6.164, 9.25], [6.146, 3.083, 9.266], [3.08, 3.065, 9.265], [6.146, 9.244, 9.262], [6.15, 4.632, 10.35], [3.08, 7.693, 10.341], [3.06, 1.533, 10.363], [0.001, 7.712, 10.351], [6.128, 1.55, 10.355], [3.103, 4.615, 10.329], [1.563, 4.626, 11.402], [4.605, 1.506, 11.477], [1.493, 1.516, 11.456], [4.61, 7.706, 11.443], [4.615, 4.694, 11.457], [1.553, 7.7, 11.451], [1.556, 6.142, 12.569], [4.581, 0.008, 12.592], [1.515, 9.208, 12.653], [1.54, 3.089, 12.555], [4.569, 3.073, 12.664], [4.632, 6.2, 12.635], [3.126, 4.868, 13.803], [5.872, 1.103, 14.131], [0.15, 7.476, 13.802], [0.163, 4.443, 13.763], [2.743, 1.696, 13.831], [3.272, 7.938, 13.927], [4.582, 3.058, 14.159], [5.046, 8.538, 15.568], [4.692, 3.464, 16.364], [0.623, -0.278, 17.008], [1.508, 5.846, 16.842], [4.549, 6.684, 16.933], [1.57, 2.85, 17.063], [3.709, 0.444, 17.046], [3.336, 4.427, 19.411], [5.719, 1.897, 19.336], [2.045, 7.498, 19.804], [5.062, 8.047, 20.054], [0.19, 4.966, 19.859], [2.618, 1.403, 20.044], [3.585, 5.914, 22.394], [4.788, 2.942, 22.367], [0.613, 0.421, 22.445]]}}, {"contact_face": "(0001)", "contact_strains_percent": [5.0, 1.1], "area_angstrom2": 56.9, "formula": "C64Lu35Si66", "electron_barrier_eV": 0.37, "hole_barrier_eV": 1.85, "interface_energy_J_per_m2": 0.58, "k_mesh": [6, 4, 1], "largest_force_eV_per_angstrom": 0.096, "relaxation_settled": true, "thickest_mixed_layer_angstrom": 1.6, "contact_atoms": 35, "contact_atoms_over_3.6_angstrom_from_the_semiconductors": 22, "structure_from_the_learned_potential": {"lattice_angstrom": [[-6.157, 0.0, 0.0], [-3.079, -9.236, 0.0], [3.528, 1.568, 42.772]], "species": ["Lu", "Lu", "Lu", "Lu", "Lu", "C", "Lu", "Lu", "Lu", "Lu", "Lu", "Si", "Si", "Si", "Si", "Si", "Si", "C", "C", "C", "C", "C", "C", "Si", "Si", "Si", "Si", "Si", "Si", "C", "C", "C", "C", "C", "C", "Si", "Si", "Si", "Si", "Si", "Si", "C", "C", "C", "C", "C", "C", "Si", "Si", "Si", "Si", "Si", "Si", "C", "C", "C", "C", "C", "C", "Si", "Si", "Si", "Si", "Si", "Si", "C", "C", "C", "C", "C", "C", "Si", "Si", "Si", "Si", "Si", "Si", "C", "C", "C", "C", "C", "C", "Si", "Si", "Si", "Si", "Si", "Si", "C", "C", "C", "C", "C", "C", "Si", "Si", "Si", "Si", "Si", "Si", "C", "C", "C", "C", "C", "C", "Si", "Si", "Si", "Si", "Si", "Si", "C", "C", "C", "C", "C", "C", "Si", "Si", "Si", "Si", "Si", "Si", "C", "C", "C", "C", "C", "C", "Si", "Si", "Si", "Si", "Si", "Si", "C", "C", "C", "Lu", "Lu", "Lu", "Lu", "Lu", "Lu", "Lu", "Lu", "Lu", "Lu", "Lu", "Lu", "Lu", "Lu", "Lu", "Lu", "Lu", "Lu", "Lu", "Lu", "Lu", "Lu", "Lu", "Lu", "Lu"], "cartesian_positions_angstrom": [[-6.895, -4.253, -17.571], [-6.671, -8.168, -17.557], [-0.582, -0.449, -17.539], [-3.756, -2.634, -17.491], [-3.802, -6.058, -17.415], [-2.668, -4.325, -16.116], [-7.693, -6.15, -15.115], [-1.596, -2.478, -14.987], [-4.659, -0.76, -14.896], [-4.473, -4.412, -14.489], [-4.654, -7.952, -14.442], [-6.404, -6.148, -12.562], [-2.817, -6.155, -12.563], [-6.391, -3.012, -12.529], [-3.326, -0.057, -12.497], [-2.833, -2.998, -12.504], [-5.924, -0.05, -12.493], [-3.081, -4.599, -11.482], [-6.157, -7.697, -11.472], [-6.16, -4.598, -11.479], [-3.078, -7.697, -11.469], [-6.159, -1.538, -11.368], [-3.078, -1.53, -11.358], [-4.62, -4.611, -10.392], [-4.618, -7.688, -10.384], [-1.539, -4.599, -10.359], [-7.696, -7.701, -10.354], [-1.538, -1.509, -10.304], [-4.619, -1.561, -10.305], [-4.619, -6.149, -9.297], [-7.698, -6.149, -9.282], [-1.541, -3.075, -9.254], [-4.619, -3.104, -9.253], [-4.618, -9.201, -9.252], [-7.698, -9.229, -9.254], [-3.083, -6.152, -8.183], [-6.155, -6.151, -8.183], [-3.08, -3.086, -8.162], [-6.157, -9.222, -8.162], [-6.158, -3.086, -8.163], [-3.079, -9.222, -8.162], [-6.158, -1.536, -7.084], [-3.08, -1.536, -7.084], [-3.08, -4.623, -7.08], [-6.158, -7.683, -7.082], [-6.158, -4.622, -7.08], [-3.08, -7.684, -7.082], [-1.54, -1.538, -5.99], [-4.618, -1.536, -5.99], [-7.697, -7.689, -5.989], [-4.618, -7.691, -5.988], [-4.618, -4.619, -5.988], [-1.539, -4.621, -5.988], [-1.54, -3.079, -4.903], [-1.54, 0.002, -4.903], [-4.618, -3.077, -4.903], [-4.618, 0.004, -4.904], [-7.697, -6.156, -4.898], [-4.618, -6.156, -4.899], [-6.157, -6.157, -3.81], [-6.157, -3.079, -3.81], [-3.079, -6.157, -3.81], [-3.079, -3.079, -3.81], [-3.079, 0.0, -3.81], [0.0, 0.0, -3.81], [-6.157, -4.618, -2.721], [-6.157, -1.539, -2.721], [-3.079, -4.618, -2.721], [-3.079, -1.539, -2.721], [-6.157, -7.696, -2.721], [-3.079, -7.696, -2.721], [-4.618, -7.696, -1.633], [-4.618, -4.618, -1.633], [-7.696, -7.696, -1.633], [-1.539, -4.618, -1.633], [-1.539, -1.539, -1.633], [-4.618, -1.539, -1.633], [-4.618, -6.157, -0.544], [-4.618, -3.079, -0.544], [-7.696, -6.157, -0.544], [-1.539, -3.079, -0.544], [-1.539, 0.0, -0.544], [-4.618, 0.0, -0.544], [-3.079, -9.236, 0.544], [-3.079, -6.157, 0.544], [-6.157, -9.236, 0.544], [-6.157, -6.157, 0.544], [-6.157, -3.079, 0.544], [-3.079, -3.079, 0.544], [-3.079, -7.696, 1.633], [-3.079, -4.618, 1.633], [-6.157, -7.696, 1.633], [-6.157, -4.618, 1.633], [-6.157, -1.539, 1.633], [-3.079, -1.539, 1.633], [-4.618, -1.539, 2.721], [-7.696, -7.696, 2.721], [-1.539, -1.539, 2.721], [-4.618, -7.696, 2.721], [-4.618, -4.618, 2.721], [-1.539, -4.618, 2.721], [-7.696, -9.236, 3.81], [-7.696, -6.157, 3.81], [-4.618, -9.236, 3.81], [-4.618, -6.157, 3.81], [-4.618, -3.079, 3.81], [-1.539, -3.079, 3.81], [-3.079, -3.096, 4.9], [-6.156, -9.239, 4.891], [-6.156, -3.101, 4.908], [-3.078, -9.238, 4.891], [-3.079, -6.144, 4.9], [-6.156, -6.138, 4.908], [-6.153, -7.682, 5.962], [-6.152, -1.558, 5.963], [-3.08, -1.56, 5.967], [-3.078, -7.681, 5.965], [-3.084, -4.62, 6.032], [-6.16, -4.62, 6.065], [-1.533, -1.563, 7.03], [-7.689, -7.681, 7.03], [-4.617, -7.683, 7.04], [-4.618, -1.561, 7.042], [-1.571, -4.622, 7.169], [-4.594, -4.623, 7.169], [-1.526, -0.012, 8.05], [-7.683, -9.231, 8.05], [-1.547, -3.033, 8.219], [-7.702, -6.211, 8.219], [-4.609, -3.045, 8.246], [-4.607, -6.201, 8.247], [-3.055, -0.018, 9.099], [-6.135, 0.009, 9.098], [-6.162, -3.022, 9.315], [-6.16, -6.223, 9.316], [-3.061, -6.595, 9.349], [-3.065, -2.649, 9.35], [-6.19, -1.358, 10.408], [-6.188, -7.885, 10.409], [-6.278, -4.622, 10.47], [-4.134, -4.622, 11.435], [-4.171, -0.857, 11.589], [-4.172, -8.384, 11.589], [-7.216, -6.378, 11.869], [-1.059, -2.858, 11.87], [-3.33, -6.421, 14.435], [-3.329, -2.807, 14.436], [-6.338, -0.863, 14.554], [-6.337, -8.369, 14.555], [-6.313, -4.614, 14.654], [-4.211, -0.943, 17.199], [-4.212, -8.277, 17.197], [-7.309, -6.481, 17.194], [-4.191, -4.61, 17.205], [-1.155, -2.739, 17.196], [-6.348, -0.907, 19.857], [-6.344, -8.301, 19.861], [-3.267, -6.449, 19.883], [-6.342, -4.607, 19.846], [-3.278, -2.764, 19.89], [-4.216, -0.857, 22.539], [-4.202, -8.324, 22.535], [-7.271, -6.421, 22.521], [-4.223, -4.639, 22.58], [-1.126, -2.773, 22.502]]}, "structure_relaxed_in_r2scan": {"lattice_angstrom": [[-6.157, 0.0, 0.0], [-3.079, -9.236, 0.0], [3.472, 1.587, 42.908]], "species": ["Lu", "Lu", "Lu", "Lu", "Lu", "C", "Lu", "Lu", "Lu", "Lu", "Lu", "Si", "Si", "Si", "Si", "Si", "Si", "C", "C", "C", "C", "C", "C", "Si", "Si", "Si", "Si", "Si", "Si", "C", "C", "C", "C", "C", "C", "Si", "Si", "Si", "Si", "Si", "Si", "C", "C", "C", "C", "C", "C", "Si", "Si", "Si", "Si", "Si", "Si", "C", "C", "C", "C", "C", "C", "Si", "Si", "Si", "Si", "Si", "Si", "C", "C", "C", "C", "C", "C", "Si", "Si", "Si", "Si", "Si", "Si", "C", "C", "C", "C", "C", "C", "Si", "Si", "Si", "Si", "Si", "Si", "C", "C", "C", "C", "C", "C", "Si", "Si", "Si", "Si", "Si", "Si", "C", "C", "C", "C", "C", "C", "Si", "Si", "Si", "Si", "Si", "Si", "C", "C", "C", "C", "C", "C", "Si", "Si", "Si", "Si", "Si", "Si", "C", "C", "C", "C", "C", "C", "Si", "Si", "Si", "Si", "Si", "Si", "C", "C", "C", "Lu", "Lu", "Lu", "Lu", "Lu", "Lu", "Lu", "Lu", "Lu", "Lu", "Lu", "Lu", "Lu", "Lu", "Lu", "Lu", "Lu", "Lu", "Lu", "Lu", "Lu", "Lu", "Lu", "Lu", "Lu"], "cartesian_positions_angstrom": [[-6.877, -4.298, -17.602], [-6.627, -8.136, -17.618], [-0.542, -0.56, -17.654], [-3.695, -2.631, -17.545], [-3.698, -6.115, -17.493], [-2.676, -4.36, -16.078], [-7.675, -6.145, -15.093], [-1.559, -2.556, -14.99], [-4.598, -0.674, -14.912], [-4.468, -4.394, -14.533], [-4.674, -7.927, -14.444], [-6.337, -6.147, -12.569], [-2.889, -6.153, -12.571], [-6.324, -3.041, -12.548], [-3.265, -0.05, -12.517], [-2.9, -3.012, -12.529], [-5.98, -0.05, -12.529], [-3.083, -4.608, -11.473], [-6.159, -7.696, -11.47], [-6.164, -4.611, -11.466], [-3.081, -7.698, -11.475], [-6.16, -1.544, -11.398], [-3.081, -1.536, -11.382], [-4.623, -4.617, -10.38], [-4.62, -7.691, -10.377], [-1.542, -4.606, -10.356], [-7.698, -7.701, -10.356], [-1.539, -1.516, -10.323], [-4.623, -1.564, -10.323], [-4.62, -6.155, -9.282], [-7.701, -6.155, -9.272], [-1.542, -3.076, -9.256], [-4.621, -3.101, -9.252], [-4.617, -9.212, -9.254], [-7.7, -9.235, -9.26], [-3.085, -6.156, -8.178], [-6.156, -6.156, -8.179], [-3.081, -3.085, -8.166], [-6.158, -9.227, -8.168], [-6.159, -3.086, -8.166], [-3.08, -9.226, -8.166], [-6.158, -1.538, -7.084], [-3.08, -1.538, -7.085], [-3.08, -4.622, -7.08], [-6.159, -7.69, -7.081], [-6.16, -4.623, -7.08], [-3.08, -7.69, -7.08], [-1.54, -1.539, -5.992], [-4.619, -1.538, -5.992], [-7.697, -7.692, -5.989], [-4.619, -7.693, -5.99], [-4.619, -4.62, -5.99], [-1.541, -4.621, -5.989], [-1.54, -3.079, -4.902], [-1.54, 0.001, -4.902], [-4.618, -3.078, -4.902], [-4.618, 0.001, -4.902], [-7.697, -6.157, -4.898], [-4.618, -6.157, -4.899], [-6.157, -6.157, -3.81], [-6.157, -3.079, -3.81], [-3.079, -6.157, -3.81], [-3.079, -3.079, -3.81], [-3.079, 0.0, -3.81], [0.0, 0.0, -3.81], [-6.157, -4.618, -2.721], [-6.157, -1.539, -2.721], [-3.079, -4.618, -2.721], [-3.079, -1.539, -2.721], [-6.157, -7.696, -2.721], [-3.079, -7.696, -2.721], [-4.618, -7.696, -1.633], [-4.618, -4.618, -1.633], [-7.696, -7.696, -1.633], [-1.539, -4.618, -1.633], [-1.539, -1.539, -1.633], [-4.618, -1.539, -1.633], [-4.618, -6.157, -0.544], [-4.618, -3.079, -0.544], [-7.696, -6.157, -0.544], [-1.539, -3.079, -0.544], [-1.539, 0.0, -0.544], [-4.618, 0.0, -0.544], [-3.079, -9.236, 0.544], [-3.079, -6.157, 0.544], [-6.157, -9.236, 0.544], [-6.157, -6.157, 0.544], [-6.157, -3.079, 0.544], [-3.079, -3.079, 0.544], [-3.079, -7.696, 1.633], [-3.079, -4.618, 1.633], [-6.157, -7.696, 1.633], [-6.157, -4.618, 1.633], [-6.157, -1.539, 1.633], [-3.079, -1.539, 1.633], [-4.618, -1.539, 2.721], [-7.696, -7.696, 2.721], [-1.539, -1.539, 2.721], [-4.618, -7.696, 2.721], [-4.618, -4.618, 2.721], [-1.539, -4.618, 2.721], [-7.696, -9.236, 3.81], [-7.696, -6.157, 3.81], [-4.618, -9.236, 3.81], [-4.618, -6.157, 3.81], [-4.618, -3.079, 3.81], [-1.539, -3.079, 3.81], [-3.08, -3.092, 4.901], [-6.157, -9.239, 4.89], [-6.157, -3.095, 4.907], [-3.079, -9.233, 4.89], [-3.08, -6.144, 4.901], [-6.157, -6.141, 4.907], [-6.155, -7.686, 5.962], [-6.156, -1.55, 5.961], [-3.08, -1.556, 5.967], [-3.08, -7.681, 5.967], [-3.084, -4.618, 6.028], [-6.162, -4.618, 6.056], [-1.534, -1.56, 7.034], [-7.692, -7.676, 7.035], [-4.622, -7.684, 7.043], [-4.622, -1.552, 7.042], [-1.57, -4.618, 7.164], [-4.601, -4.618, 7.158], [-1.526, -0.011, 8.057], [-7.683, -9.226, 8.057], [-1.551, -3.029, 8.218], [-7.708, -6.207, 8.22], [-4.616, -3.038, 8.228], [-4.615, -6.199, 8.229], [-3.055, -0.026, 9.113], [-6.133, 0.022, 9.113], [-6.163, -3.026, 9.312], [-6.162, -6.211, 9.313], [-3.076, -6.53, 9.354], [-3.077, -2.708, 9.354], [-6.167, -1.358, 10.415], [-6.167, -7.882, 10.417], [-6.255, -4.618, 10.468], [-4.141, -4.62, 11.525], [-4.159, -0.861, 11.59], [-4.159, -8.371, 11.594], [-7.168, -6.386, 11.863], [-1.007, -2.852, 11.865], [-3.259, -6.458, 14.499], [-3.263, -2.765, 14.496], [-6.293, -0.88, 14.585], [-6.298, -8.333, 14.587], [-6.265, -4.615, 14.666], [-4.219, -0.916, 17.246], [-4.22, -8.279, 17.26], [-7.309, -6.474, 17.242], [-4.196, -4.608, 17.244], [-1.146, -2.748, 17.224], [-6.313, -0.91, 19.885], [-6.317, -8.311, 19.927], [-3.248, -6.422, 19.955], [-6.304, -4.6, 19.868], [-3.229, -2.77, 19.93], [-4.228, -0.891, 22.612], [-4.207, -8.332, 22.602], [-7.263, -6.429, 22.561], [-4.232, -4.616, 22.67], [-1.128, -2.773, 22.527]]}}], "notes_on_the_results": {"notes": ["in cell 3 part of the thin contact has sheared or left its crystal's sites, and the interface energy includes what that gained", "in all of its cells the two crystals have mixed, so the interface isn't abrupt: the barrier there is that of the mixed layer found, and not of the contact's own crystal and face, and the interface energy includes the heat of that reaction, as far as this thin cell and short search let it go", "the search could add or remove atoms at the chemical potentials given, as if from a reservoir, and the interface energy includes what that gained; had the two crystals been their only source, with pure elements left over, the same cells would give 0.82 J/m², or less if those elements reacted in turn", "the bulk lattices, and any relaxation that isn't's, with its printed forces, are from older builds, which hold a lanthanide's 4f shell in the core by other PAW files: pslibrary's, with an added f projector"]}, "run_times": ["structure search with the learned potential PET-MAD, 5 runs (96 to 228 atoms): 408 to 1,452 s each on 16 vCPUs (AMD EPYC, Intel Xeon).", "r²SCAN relaxation in our DFT code, 4 runs (96 to 228 atoms): 188 to 1,896 s each on 16 vCPUs (AMD EPYC, Intel Xeon).", "r²SCAN single point of a contact's cell in our DFT code, 2 runs (165 to 228 atoms): 75 to 100 s each on 32 vCPUs (AMD EPYC, Intel Xeon).", "r²SCAN single point of the bulk semiconductor in our DFT code (2 atoms): 4 s on 16 vCPUs (Intel Xeon).", "r²SCAN single points of the bulk references in our DFT code, 3 runs (2 atoms): 7 to 9 s each on 8 vCPUs (Intel Xeon).", "r²SCAN single points of the bulk references in our DFT code (2 atoms): 4 s on 16 vCPUs (AMD EPYC).", "r²SCAN single point of a contact's cell in our DFT code, 2 runs (96 to 156 atoms): 42 to 68 s each on 16 vCPUs (AMD EPYC)."]}